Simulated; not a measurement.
{"formula": "Ba3Sr2As3", "space_group": "P6_3/mcm", "property": "band gap", "method": {"name": "HSE06, without phonons or spin–orbit coupling", "program": "dft", "known_error": "We have no test on such magnets, and in our tests on 44 magnetic insulators of 3d metals HSE06 missed the measured gap by 0.7 eV on average."}, "notes": ["Whether the gap is direct is judged in the zone of the magnetic cell, which is twice as large as the crystal's primitive cell and folds its bands.", "The remaining notes are on the crystal's structure and ground state.", "r²SCAN+rVV10 can choose the wrong magnetic order, or give one to a crystal that really has none."], "structure": {"cell": {"a": 9.305, "c": 7.336}, "sites": [["Ba", "6g", 0.2563, 0, 0.25], ["Sr", "4d", "1/3", "2/3", 0], ["As", "6g", 0.605, 0, 0.25]], "relaxed_in": "r²SCAN+rVV10", "starting_structure": "a calculated one, made by putting other elements into a structure from the Materials Project or the Crystallography Open Database and relaxing it with the learned potential PET-OMat"}, "values": {"band_gap_eV": 0.76, "gap_type": "indirect", "least_direct_gap_eV": 0.9}, "ground_state": {"method": "r²SCAN+rVV10", "program": "dft", "energy_above_hull_meV_per_atom": 17, "band_gap_eV": 0.59, "magnetic_order": "antiferromagnetic"}, "notes_on_the_results": {"notes": ["The remaining notes are on the crystal's structure and ground state.", "Each spin is spread over several atoms or lies between them. The spin density's absolute value adds up to 0.95 μB per formula unit, and the moments within atomic spheres, without their signs, to 0.20. The state that counts as parallel spins has a net moment of 1.00 μB per formula unit."]}, "run_times": {"this_property": ["HSE06 single point with band energies (32 atoms, 6 k-points, bands at 8 k-points, spin-polarised): 3.2 min on 32 vCPUs (Intel Xeon)."]}}